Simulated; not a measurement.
{"formula": "Np(BH4)3", "space_group": "Fm-3c", "property": "Mössbauer parameters", "of": {"nucleus": "237Np"}, "method": {"name": "r²SCAN", "program": "dft", "known_error": "In our tests its isomer shifts missed 6 measured ones by 6 mm/s on average, of a range of 92."}, "notes": ["The parameters are for atoms at rest. They are calculated with harder PAW data than usual. Velocities are for the γ ray of 59.54 keV.", "The isomer shift is against NpAl₂, from the density at the nucleus by a straight line that is fitted to the measured shifts of 6 sites. So few sites, of which only one is in a metal, make the known error itself unsure. The one of Np(VI) was missed by 16 mm/s when it was left out of the fit.", "The remaining notes are on the crystal's structure and ground state.", "A partly filled 5f shell has several states in r²SCAN, and a calculation can end in one that is up to 0.1 eV per atom above the lowest, with another gap and another ranking of the magnetic orders.", "The ground state's moments on neptunium are the spins alone, without the orbital moments that spin–orbit coupling brings. The real moments on neptunium, and their order, may be quite different, or they may vanish.", "r²SCAN puts the filled 5f levels of neptunium too high and the empty ones too low, so the real gap may be much wider than r²SCAN's.", "With spin–orbit coupling a gap in r²SCAN is usually too narrow, so it needn't be nearer the real one than the gap without.", "r²SCAN can choose the wrong magnetic order, or give one to a crystal that really has none."], "structure": {"cell": {"a": 11.307}, "sites": [["Np", "8b", 0, 0, 0], ["B", "24c", 0.25, 0, 0], ["H", "96i", 0, 0.0902, 0.1895]], "relaxed_in": "r²SCAN", "starting_structure": "a calculated one from the Alexandria database"}, "values": {"sites": {"Np": {"isomer_shift_mm_per_s": 28, "quadrupole_coupling_mm_per_s": 0}}}, "ground_state": {"method": "r²SCAN", "program": "dft", "energy_above_hull_meV_per_atom": 0, "magnetic_order": "ferromagnetic"}, "notes_on_the_results": {"notes": ["No hyperfine field is given, since at Np it usually comes mostly from the 5f electrons' orbital moment, which needs spin–orbit coupling."]}, "run_times": {"this_property": ["r²SCAN single point with electric field gradients (32 atoms, 128 k-points, spin-polarised, 800 eV cutoff): 35 s on 16 vCPUs (Intel Xeon)."]}}